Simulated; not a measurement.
{"material": "amorphous Ti₃₉Nb₂₅Ge₁₈La₁₈ oxide", "family": "optical oxide films and glasses", "design": {"base": "Ti", "second": "Nb", "second_percent": 25, "third": "La", "third_percent": 18, "fourth": "Ge", "fourth_percent": 18}, "nominal_atomic_percent": {"Ge": 5.93, "La": 5.93, "Nb": 8.24, "O": 67.05, "Ti": 12.85}, "method": "One cell of this glass, which learned potentials quenched from the melt and DFT then relaxed. One cell's values scatter about the glass's. Springs kept the hot anions from pairing. So fast a quench leaves more disorder than a real glass has, and the composition may really crystallise or unmix. VASP then calculated the cells in r²SCAN+rVV10 at one k-point, without spin. A cell counts as relaxed if no force is over 0.15 eV/Å. A learned potential proposes how the ions follow a strain or a field, and directions in which it slides are pinned. That can leave one cell's modulus a fifth too high. The moduli are Voigt's averages, an upper bound. Neighbours are counted within 1.32 times the cation's usual distance to its three nearest anions, and their means are over the cations. The mean bond length averages each kind of bond's median. The formation energy is from the elements' crystals and molecules, whose runs had their own cutoff and k-meshes, with no correction. The electrons' responses are plain r²SCAN's. The spectrum is of independent electrons on a finer mesh, with the empty bands raised by HSE06's shift. Tauc's line is fitted where α is 30,000 to 200,000 per cm, and no gap is given where it ends well below the cells' lowest transitions. The index is at 633 nm, from ε∞ in a finite field, with that spectrum's dispersion.", "check_against_measurements": {"summary": "Against measurements on dense films and bulk glasses of oxides and oxynitrides, this method's mean error, and its root-mean-square error in a change, were: density 1% low and 5% (45 cases); Young's modulus 18% low and 21% (29 cases); index 1% high and 3% (34 cases); dielectric constant κ 3% low and 37% (76 cases); Tauc gap 13% low and 23% (31 cases, and 1 with no value). Over amorphous materials of all sorts, they were 1% high and 2% for 50 bond lengths, and 1% high and 13% for 53 coordination numbers. No formation energy or thermal conductivity was compared.", "properties": {"density": {"bar": "met", "least_change_taken_as_resolved": "12%"}, "Young's modulus": {"bar": "missed, with an error in a change of 21% (23% among films), against a bar of 11% and 64% for predicting no change", "least_change_taken_as_resolved": "26%"}, "refractive index": {"bar": "missed, with an error in a change of 4.1% among films, against a bar of 3.5% and 19% for predicting no change", "least_change_taken_as_resolved": "7%"}, "dielectric constant κ": {"bar": "missed, with an error in a change of 37% (45% among films), against a bar of 15% and 90% for predicting no change", "least_change_taken_as_resolved": "57%"}, "Tauc gap": {"bar": "missed, with an error in a change of 23%, against a bar of 9% and 39% for predicting no change", "least_change_taken_as_resolved": "26%"}, "mean bond length": {"bar": "missed, with an error in a change of 2.7% among films, against a bar of 2% and 22% for predicting no change", "least_change_taken_as_resolved": "4%"}, "mean coordination number": {"bar": "missed, with an error in a change of 13% (15% among films), against a bar of 10% and 69% for predicting no change", "least_change_taken_as_resolved": "17%"}}}, "atoms_in_the_cell": {"Ge": 6, "La": 6, "Nb": 8, "O": 67, "Ti": 13}, "density_g_per_cm3": 4.71, "youngs_modulus_gpa": 85.709, "mean_coordination": 5.818, "mean_bond_length_angstrom": 2.067, "formation_energy_ev_per_atom": -3.011, "static_dielectric_constant": 20.146, "refractive_index": 2.146, "tauc_gap_ev": 4.321, "bulk_modulus_gpa": 78.721, "shear_modulus_gpa": 32.502, "electronic_dielectric_constant": 4.403, "hse06_gap_between_levels_at_gamma_ev": 4.326, "failures": [], "structure_from_the_learned_potential": {"cubic_cell_side_angstrom": 10.96, "positions_angstrom": {"Ge": [[5.307, 3.022, 4.452], [1.855, 6.487, 1.778], [7.648, 9.863, 0.312], [8.966, 1.9, 1.719], [9.818, 9.258, 9.226], [4.651, 9.475, 10.423]], "La": [[6.8, 6.206, 4.923], [10.074, 4.892, 6.652], [5.224, 0.895, 7.717], [9.71, 1.755, 8.909], [4.009, 6.136, 8.332], [2.535, 5.38, 4.748]], "Nb": [[8.048, 9.932, 6.228], [9.511, 9.635, 3.039], [6.963, 8.083, 8.412], [10.785, 2.284, 4.307], [0.818, 6.734, 9.914], [2.574, 0.636, 5.048], [2.15, 3.073, 7.949], [3.699, 8.8, 5.117]], "O": [[7.613, 3.071, 1.479], [1.703, 1.62, 3.454], [1.938, 9.808, 5.94], [5.192, 4.075, 8.682], [0.723, 6.026, 3.078], [0.145, 5.859, 8.516], [0.477, 9.741, 3.257], [7.057, 2.928, 4.265], [4.091, 8.813, 0.996], [4.268, 10.469, 5.834], [0.305, 9.88, 8.4], [2.214, 7.863, 4.184], [2.774, 4.444, 6.824], [10.473, 8.05, 10.272], [7.269, 8.094, 6.182], [0.327, 3.125, 7.608], [7.127, 0.626, 5.974], [6.66, 9.898, 7.752], [7.652, 0.586, 1.299], [6.52, 6.287, 8.02], [4.889, 4.763, 4.398], [9.751, 0.887, 2.971], [4.412, 4.924, 0.346], [2.925, 4.027, 2.69], [0.618, 3.829, 4.855], [7.0, 4.852, 10.353], [2.609, 4.307, 9.344], [1.261, 5.565, 0.434], [8.937, 4.058, 9.145], [9.444, 0.084, 6.992], [10.04, 3.316, 2.739], [3.953, 7.315, 6.218], [8.914, 5.41, 4.272], [9.387, 2.52, 5.557], [1.107, 1.474, 9.378], [0.482, 6.561, 5.702], [8.915, 10.583, 9.968], [5.631, 2.303, 10.574], [6.035, 6.22, 2.395], [1.792, 10.938, 0.919], [6.716, 8.889, 1.625], [2.911, 2.459, 0.488], [9.647, 2.426, 0.178], [3.499, 6.492, 2.39], [2.814, 1.652, 6.616], [7.324, 2.362, 8.035], [3.099, 10.213, 3.574], [4.515, 0.851, 1.734], [8.897, 8.541, 7.903], [9.178, 9.493, 1.277], [8.113, 9.898, 4.273], [5.183, 3.095, 2.384], [5.117, 8.218, 9.248], [6.083, 10.521, 10.567], [5.168, 8.299, 3.976], [9.235, 5.472, 1.204], [3.532, 2.001, 9.01], [1.493, 8.115, 1.295], [9.773, 7.764, 3.372], [10.257, 9.054, 5.597], [7.685, 4.473, 6.633], [3.508, 10.504, 9.63], [7.649, 8.335, 10.142], [3.995, 1.851, 4.207], [5.513, 2.705, 6.208], [0.581, 0.86, 5.51], [2.371, 7.433, 9.338]], "Ti": [[8.457, 4.206, 0.093], [1.994, 9.685, 2.138], [9.92, 5.221, 2.839], [4.664, 4.932, 2.111], [4.198, 3.452, 10.177], [7.075, 4.253, 8.489], [0.342, 7.829, 4.506], [3.222, 2.232, 2.356], [6.011, 1.658, 1.21], [5.346, 7.96, 2.169], [7.495, 2.51, 6.037], [0.221, 10.242, 6.608], [2.443, 0.946, 10.371]]}}, "structure_relaxed_by_dft": {"cubic_cell_side_angstrom": 10.933, "positions_angstrom": {"Ge": [[5.292, 2.951, 4.395], [1.858, 6.446, 1.73], [7.647, 9.845, 0.338], [8.905, 1.946, 1.765], [9.743, 9.229, 9.269], [4.643, 9.455, 10.425]], "La": [[6.747, 6.173, 4.929], [10.053, 4.938, 6.609], [5.227, 0.892, 7.721], [9.674, 1.806, 8.935], [3.987, 6.124, 8.286], [2.514, 5.369, 4.684]], "Nb": [[8.055, 9.894, 6.208], [9.553, 9.647, 3.06], [6.956, 8.061, 8.383], [10.739, 2.278, 4.31], [0.84, 6.773, 9.86], [2.535, 0.598, 5.017], [2.137, 3.056, 7.889], [3.712, 8.745, 5.072]], "O": [[7.53, 3.09, 1.446], [1.655, 1.605, 3.452], [1.778, 9.613, 5.819], [5.181, 4.059, 8.649], [0.77, 5.826, 2.971], [0.129, 5.904, 8.471], [0.56, 9.842, 3.259], [7.056, 2.852, 4.221], [4.04, 8.795, 1.016], [4.155, 10.393, 5.894], [0.298, 9.844, 8.462], [2.272, 7.819, 4.077], [2.773, 4.407, 6.758], [10.447, 8.035, 10.308], [7.244, 8.063, 6.192], [0.311, 3.166, 7.58], [7.141, 0.605, 5.959], [6.612, 9.852, 7.733], [7.632, 0.586, 1.345], [6.503, 6.255, 7.983], [4.872, 4.7, 4.342], [9.718, 0.899, 3.007], [4.415, 4.881, 0.335], [2.926, 3.979, 2.639], [0.579, 3.858, 4.811], [6.957, 4.894, 10.342], [2.607, 4.292, 9.286], [1.331, 5.553, 0.332], [8.889, 4.086, 9.139], [9.398, 0.125, 7.094], [9.913, 3.312, 2.787], [3.97, 7.223, 6.137], [8.898, 5.501, 4.303], [9.363, 2.509, 5.582], [1.102, 1.469, 9.287], [0.541, 6.64, 5.692], [8.896, 10.608, 10.001], [5.601, 2.26, 10.512], [6.03, 6.161, 2.388], [1.799, 10.91, 0.897], [6.681, 8.815, 1.575], [2.881, 2.44, 0.445], [9.618, 2.457, 0.23], [3.521, 6.447, 2.331], [2.796, 1.603, 6.588], [7.297, 2.374, 8.011], [3.14, 10.18, 3.574], [4.444, 0.796, 1.669], [8.885, 8.521, 7.88], [9.163, 9.428, 1.322], [8.091, 9.813, 4.245], [5.144, 3.004, 2.37], [5.154, 8.167, 9.301], [6.067, 10.523, 10.586], [5.189, 8.269, 3.943], [9.213, 5.487, 1.24], [3.511, 1.993, 8.968], [1.462, 8.088, 1.297], [9.994, 7.821, 3.476], [10.12, 9.187, 5.646], [7.655, 4.453, 6.591], [3.527, 10.478, 9.574], [7.728, 8.356, 10.099], [3.956, 1.781, 4.181], [5.497, 2.667, 6.16], [0.581, 0.875, 5.545], [2.392, 7.478, 9.258]], "Ti": [[8.404, 4.243, 0.129], [2.04, 9.645, 2.107], [9.914, 5.231, 2.868], [4.667, 4.877, 2.099], [4.174, 3.434, 10.134], [7.056, 4.276, 8.476], [0.48, 8.073, 4.691], [3.18, 2.186, 2.314], [5.967, 1.585, 1.167], [5.325, 7.885, 2.144], [7.477, 2.513, 6.021], [0.175, 10.296, 6.706], [2.421, 0.923, 10.305]]}}, "run_times": ["melt and quench on the learned potential PET-MAD-S 1.6 (with VASP's single points, to correct its pressure), 6 runs (97 to 101 atoms): 4,426 to 6,460 s each on 4 vCPUs (Intel Xeon).", "r²SCAN+rVV10 relaxation in VASP, 6 runs (97 to 101 atoms): 1,289 to 3,923 s each on 16 vCPUs (AMD EPYC, Intel Xeon).", "r²SCAN response to a field in VASP, 4 runs (97 to 100 atoms): 2,088 to 4,459 s each on 16 vCPUs (AMD EPYC, Intel Xeon).", "r²SCAN response to a field in VASP (again, by damped steps, as the Born charges had missed their sum rule), 2 runs (100 atoms): 3,821 to 3,973 s each on 16 vCPUs (AMD EPYC).", "r²SCAN+rVV10 force constants in VASP, 4 runs (97 to 100 atoms): 1,602 to 2,103 s each on 16 vCPUs (AMD EPYC, Intel Xeon).", "r²SCAN+rVV10 elastic constants in VASP, 5 runs (97 to 101 atoms): 2,853 to 4,546 s each on 16 vCPUs (AMD EPYC, Intel Xeon).", "HSE06 levels in VASP, 4 runs (97 to 100 atoms): 332 to 606 s each on 16 vCPUs (AMD EPYC, Intel Xeon).", "r²SCAN optical spectrum in VASP, 4 runs (97 to 100 atoms): 713 to 1,117 s each on 16 vCPUs (AMD EPYC, Intel Xeon).", "r²SCAN+rVV10 elastic constants in VASP, with no result: 3,439 s on 16 vCPUs (AMD EPYC)."]}